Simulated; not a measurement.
{"formula": "HfZrTiPd4P4", "space_group": "Pm", "property": "band gap", "method": {"name": "HSE06, without phonons or spin–orbit coupling, but for the values that name the coupling", "program": "dft", "known_error": "In our tests HSE06 closed several narrow gaps, of up to 0.3 eV, and an optical one of 0.75 eV. A zero can also be false where the real crystal has a lower symmetry."}, "values": {"band_gap_eV": 0.0, "band_gap_with_spin_orbit_eV": 0.0}, "structure": {"cell": {"a": 6.38, "b": 3.756, "c": 7.437, "beta": 91.11}, "sites": [["Hf", "1a", 0, 0, 0], ["Zr", "1b", 0.0753, 0.5, 0.372], ["Ti", "1b", 0.575, 0.5, 0.5129], ["Pd", "1a", 0.3958, 0, 0.2465], ["Pd", "1a", 0.8929, 0, 0.6287], ["Pd", "1b", 0.1896, 0.5, 0.7491], ["Pd", "1b", 0.6817, 0.5, 0.1138], ["P", "1a", 0.3118, 0, 0.5639], ["P", "1a", 0.7799, 0, 0.3158], ["P", "1b", 0.2835, 0.5, 0.0623], ["P", "1b", 0.7652, 0.5, 0.803]], "relaxed_in": "r²SCAN", "starting_structure": "a calculated one from the Open Quantum Materials Database"}, "ground_state": {"method": "r²SCAN", "program": "dft", "energy_above_hull_meV_per_atom": 21, "band_gap_eV": 0.0, "band_gap_with_spin_orbit_eV": 0.0, "magnetic_order": "none"}, "notes_on_the_results": {"notes": ["The valence and conduction bands overlap, by at least 0.32 eV.", "When HSE06 is made self-consistent with spin–orbit coupling, any gap is still under 0.05 eV."]}, "run_times": {"this_property": ["HSE06 single point with band energies (11 atoms, 105 k-points, bands at 15 k-points): 48 s on 16 vCPUs (AMD EPYC).", "HSE06+SOC single point with band energies (11 atoms, 105 k-points, bands at 4 k-points): 3.8 min on 32 vCPUs (AMD EPYC).", "Together these used 2.2 vCPU-hours."]}}